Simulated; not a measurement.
{"formula": "Rb2UO4", "space_group": "I4/mmm", "property": "surface energy and band edges", "of": {"face": "(0 0 1)", "termination": "Rb, with O at 0.21 Å beneath it as cut"}, "method": {"name": "r²SCAN on a slab, with HSE06 for the band edges that are marked so", "program": "dft", "known_error": "In our tests on ten faces, ionisation energies were on average 0.4 eV off in HSE06 and 0.8 in r²SCAN, and up to 1.1 and 1.7 too low (MgO), and seven faces' affinities 0.3 and 0.4 eV off on average, and up to 0.9 and 1.2; the surface energy is untested."}, "notes": ["The cut breaks 10.5 Rb–O (2.90 Å) bonds per nm², for the two new faces together.", "The slab is bare and stoichiometric. A learned potential (PET-OMat) chose its cut and starting positions, from which r²SCAN relaxed it, with its middle held. A reconstruction may have been missed.", "The remaining notes are on the crystal's structure and ground state.", "Where empty 5f levels set the gap, that in r²SCAN can be far narrower than a hybrid functional's, and we haven't tested it against measurement.", "With spin–orbit coupling a gap in r²SCAN is usually too narrow, so it needn't be nearer the real one than the gap without."], "caution": "The crystal's structure or ground state is in some doubt; see the notes after the results.", "structure": {"cell": {"a": 4.363, "c": 13.939}, "sites": [["Rb", "4e", 0, 0, 0.3468], ["U", "2a", 0, 0, 0], ["O", "4c", 0, 0.5, 0], ["O", "4e", 0, 0, 0.1384]], "relaxed_in": "r²SCAN", "starting_structure": "a calculated one from the Materials Project", "slab": {"atoms": 21, "thickness_A": 20.9, "surface_cell": {"a": 4.36, "b": 4.36, "gamma": 90.0}}}, "values": {"surface_energy_J_per_m2": 0.17, "ionisation_energy_eV": 3.72, "electron_affinity_eV": 1.56, "ionisation_energy_hse06_eV": 4.54, "electron_affinity_hse06_eV": 0.74, "gap_at_face_eV": 2.16, "tensile_surface_stress_averaged_over_directions_N_per_m": 0.1, "outer_atoms_move_out_from_slab_middle_A": {"Rb": -0.03}}, "ground_state": {"method": "r²SCAN", "program": "dft", "energy_above_hull_meV_per_atom": 0, "magnetic_order": "none"}, "notes_on_the_results": {"notes": ["The band edges in HSE06 rest on its gap for the crystal, of 3.80 eV. Spin–orbit coupling, which is left out, may narrow this gap, as it does those of UO₃'s forms by 0.4 to 1.0 eV (Wei et al., 2025). Without it, HSE06's gaps for four of those are 0.3 to 1.3 eV wider than the measured ones.", "The values leave out spin–orbit coupling, which takes the crystal's gap from 2.16 to 1.61 eV, and can move both band edges.", "The remaining notes are on the crystal's structure and ground state.", "Learned potentials relaxed some other structures of this formula and put them higher, and DFT didn't calculate them, so one may still be lower."]}, "run_times": {"this_property": ["The learned potential PET-OMat, first guess at the structure, which DFT may not use (7 atoms): 8 s on 4 vCPUs (AMD EPYC).", "The learned potential PET-OMat, screening and relaxations of candidate slabs (at most 128 atoms, 12 faces): 4.2 min on 16 vCPUs (AMD EPYC).", "r²SCAN relaxation in a fixed cell, 2 runs (16 k-points, cell with vacuum): 13 s (14 atoms, 3 steps) and 27 s (21 atoms, 2 steps) on 4 vCPUs (Intel Xeon).", "r²SCAN single point, 4 runs: from 11 s (7 atoms, 100 k-points) to 21 s (21 atoms, 25 k-points, cell with vacuum) on 4 vCPUs (Intel Xeon), summing to 59 s.", "r²SCAN single point with band energies (21 atoms, 25 k-points, bands at 23 k-points, cell with vacuum): 6 s on 16 vCPUs (AMD EPYC).", "r²SCAN single point with band energies, 2 runs (7 atoms, bands at 1 k-point): 5 s (64 k-points) and 5 s (75 k-points) on 4 vCPUs (Intel Xeon).", "HSE06 single point, 2 runs: 23 s (14 atoms, 9 k-points, cell with vacuum) and 4.1 min (7 atoms, 64 k-points) on 16 vCPUs (Intel Xeon).", "Together these used 2.5 vCPU-hours."]}}